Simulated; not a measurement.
{"property": "capture of carriers at a defect's level", "host": "monoclinic HfO₂", "formula": "HfO2", "space_group": "P2_1/c", "defect": "a vacancy of O", "symbol": "v_O", "level": "(+1/0)", "lies_on": "site 1 of O's 2 kinds (4 Hf at a mean 2.20 Å in the crystal)", "method": "Every value is calculated by DFT, and not measured, in our plane-wave PAW DFT code. Each is under its method's name: the screened hybrid HSE06; DD-r²SCAN, which is r²SCAN with a share of 1/ε∞ = 0.22 of unscreened exact exchange; the middle-range hybrid HISS; or plain r²SCAN, whose gap is too narrow. The cell has 144 sites, on r²SCAN's lattice, with one mean-value k-point and smooth cutoffs centred on 510 eV (HSE06 and HISS) and 540 eV (DD-r²SCAN and r²SCAN). Each charge's start came from a search of many sites, shapes and spins in r²SCAN and HSE06, on an earlier build. HSE06 relaxed those starts. To find two states that a downhill path joins, one charge's structure is then given the other charge and relaxed. Each method relaxed both states at those spins, and followed each along the line through the minima, with closed shells kept unpolarised. Lower electronic states were searched for at both minima's structures, and not at the other points. The points take a looser SCF tolerance than the default, which moved a test's energy by under 0.2 meV. Where the carrier leaves its orbital on the defect, the difference of the two curves is extended as a straight line. Levels have Kumagai and Oba's correction (Phys. Rev. B 89, 195205), and count from that method's own band edges. The ions beyond the cell are added, as a second vibration that a point charge displaces, to the relaxation energies, Huang–Rhys factors, light, barriers and cross-sections. Cross-sections follow Alkauskas, Yan and Van de Walle (Phys. Rev. B 90, 075202), on each method's anharmonic curves. All take HSE06's electron–phonon coupling with the bands within 26 meV of the edge, uncorrected for the cell's charge, and a point charge's Sommerfeld factor at HSE06's harmonic mean mass. That analysis is by our own code. There is no spin–orbit coupling, dispersion term, vibrational entropy or narrowing of the gap by vibrations.", "lab_check": {"result": "This kind missed most of the marks that were set before it was compared with measurements. Only its levels passed. The figures are HSE06's, mostly for Si, Ge and GaN, and no gate oxide or silicon nitride was checked.", "levels": "Passed in HSE06 and DD-r²SCAN, and missed in the other two. 55 of 57 were found, and missed by 0.13 eV on average (10% of the gap), and by up to 0.67. DD-r²SCAN's missed by 0.13, HISS's by 0.18 and r²SCAN's by 0.28. Differences within a host missed by 0.14 eV, which is 90% of their mean size, though those over 0.2 eV had the right sign in 93% of pairs. The only three in oxides (Ga₂O₃ and ZnO) were all about 0.4 eV too shallow (34 to 71% of their depth). HSE06's gaps of GaN and AlN are 8% too narrow, and the other hybrids' 5 to 16% too wide. Oxides' gaps may be further off.", "relaxation_energies": "Missed. 20 were too large by 0.17 eV on average (53% of the measured mean), as an offset and not a factor, and the other hybrids' were larger still. In GaN about 0.07 eV of that comes from how the measured ones are defined. Changes within a host were good to 28%, and those over 0.1 eV had the right sign in 96% of pairs. Ten phonon energies were 37% too low, largely as they leave out the ions beyond the cell.", "light": "Missed. All 16 energies were too low, by 0.45 eV on average (17%; DD-r²SCAN's missed by 12% and HISS's by 11%) and by up to 1.3 in ZnO, though changes over 0.2 eV within a host all had the right sign. Ten widths in GaN were within 11% on average, but their order was unreliable.", "cross_sections": "Missed badly. 30 of 44 got a value. The 16 that release under three times their relaxation energy were off by a median factor of 10, and by up to 10⁵. The other 14 were off by a median factor of about 6,000, and by up to 10¹⁰ or more, nearly all too low, as were all 7 at attractive centres.", "barriers": "Missed. The cross-sections' own had a value for only 11, which missed by 0.02 eV on average, or as much as their size. Of the 16 classical barriers on the curves, 8 were under 0.1 eV, and the rest were 0.12 to 2.3 eV. So a high barrier or a small cross-section here doesn't show that the real capture is slow."}, "known_error": "A random sample, of 69 levels of 25 defects, was repeated in HSE06 in a cell about twice as large, at one k-point. In gaps over 2 eV the levels moved by 0.3% of the gap on average, the relaxation energies by 1.5% of their mean and the barriers by 5% of theirs. In narrower gaps those were 1.3%, 7% and 27%, the last mostly in a few cases. Cross-sections typically moved under twofold, but at worst by over 10⁵ (in Ge). By the later, fuller set of those repeats, about one in nine distances between the minima, and one in seven Huang–Rhys factors, moved by 10% or more. Searching 26 crossings in all coordinates changed their barriers by about 20% of their mean, and lowered 5 by over 0.1 eV. In a small cell, VASP's HSE06 repeated 172 sums of the two relaxation energies to 0.3% of their mean in the wider gaps, and to 0.5% in the narrower. In one more it ended in another electronic state, and was 55% higher. A barrier that rests on an extended curve is rough. Searching 61 defects again, with three times the random moves, found a lower state at 7 of their 183 stable charges (4%).", "definitions": "Q is the mass-weighted distance along the straight line from the higher charge's minimum (x = 0) to the lower's (x = 1). A charge's relaxation energy is its energy at the other's structure above its own minimum. Its phonon energy is from the cell's curvature along Q about that minimum, and its Huang–Rhys factor counts the phonons in its relaxation. A barrier on the curves is the least classical energy at which the two states meet, with the carrier at its band's edge. Tunnelling or a crossing off the line can make a real activation energy far lower, and a repulsive centre's field adds to it. Marcus's is (released − λ)²/4λ, for the mean relaxation energy λ, where the two are within twofold. A capture is inverted if it releases more than the final charge's relaxation energy. Light's energies are vertical ones, between the level and that band's edge. They're given where they lie in the gap and both charges keep the carrier on the defect, and don't show that it glows. A width is at half height, for a Gaussian. It takes one vibration along the line for all those in the cell, and so is narrower than they would give wherever soft and stiff ones both take part. A cross-section is for direct capture by many phonons alone, into one final structure, and is the coefficient over √(3kT/m), with the density-of-states mass. It leaves out capture through excited or hydrogen-like states, other vibrations, Auger capture and light, so a real one can be far larger. The carrier is taken to be in its band, though many oxides trap holes by themselves. A host's atom between the sites, with an empty site beside it, has sometimes just swung aside by about 1 Å, with its bonds whole. A small v is a vacancy.", "notes_with_values_in_HSE06_unless_they_name_another_method": ["In this host HSE06 traps a hole with no defect, about 0.11 eV from its band's edge. So a defect binds one only by as much as its level is deeper than that.", "Some of these results are doubtful; see the notes after them."], "band_gap_eV": {"HSE06": 5.72, "DD-r²SCAN": 6.58, "HISS": 6.58, "r²SCAN": 4.59}, "level_above_valence_band_eV": {"HSE06": 3.67, "DD-r²SCAN": 4.19, "HISS": 4.31, "r²SCAN": 2.94}, "distance_between_the_minima_u½Å": {"HSE06": 2.93, "DD-r²SCAN": 2.91, "HISS": 2.93, "r²SCAN": 2.87}, "longest_move_of_an_atom_Å": {"HSE06": 0.1, "DD-r²SCAN": 0.1, "HISS": 0.1, "r²SCAN": 0.1}, "part_of_each_relaxation_energy_from_ions_beyond_the_cell_eV": 0.28, "states": [{"charge": 1, "net_spin_μB": 1, "structure_in_HSE06": "A 4-fold site of O is empty.", "relaxation_energy_eV": {"HSE06": 1.01, "DD-r²SCAN": 1.03, "HISS": 1.07, "r²SCAN": 0.94}, "phonon_energy_meV": {"HSE06": 26, "DD-r²SCAN": 27, "HISS": 27, "r²SCAN": 26}, "Huang_Rhys_factor": {"HSE06": 31.0, "DD-r²SCAN": 31.0, "HISS": 32.0, "r²SCAN": 29.0}}, {"charge": 0, "net_spin_μB": 0, "structure_in_HSE06": "A 4-fold site of O is empty.", "relaxation_energy_eV": {"HSE06": 1.0, "DD-r²SCAN": 1.02, "HISS": 1.06, "r²SCAN": 0.94}, "phonon_energy_meV": {"HSE06": 27, "DD-r²SCAN": 28, "HISS": 28, "r²SCAN": 26}, "Huang_Rhys_factor": {"HSE06": 30.0, "DD-r²SCAN": 30.0, "HISS": 31.0, "r²SCAN": 28.0}}], "electron_capture": {"reaction": "v_O(+1) + e⁻ → v_O(0)", "centre": "attractive", "energy_released_eV": {"HSE06": 2.04, "DD-r²SCAN": 2.39, "HISS": 2.26, "r²SCAN": 1.64}, "Marcus's_barrier_eV": {"HSE06": 0.27, "DD-r²SCAN": 0.46, "HISS": 0.34, "r²SCAN": 0.13}, "emitted_light_eV": {"HSE06": 1.04, "DD-r²SCAN": 1.37, "HISS": 1.2, "r²SCAN": 0.71}, "its_width_at_0_K_eV": {"HSE06": 0.48, "DD-r²SCAN": 0.49, "HISS": 0.49, "r²SCAN": 0.47}, "absorbed_light_that_frees_the_carrier_eV": {"HSE06": 3.05, "DD-r²SCAN": 3.42, "HISS": 3.33, "r²SCAN": 2.59}, "doubts_on_the_cross_section": "An attractive centre often captures much faster through its hydrogen-like states.", "direct_multiphonon_cross_section_at_300_K_cm²": {"HSE06": 6.5e-17, "DD-r²SCAN": 8.5e-19, "HISS": 1.3e-17, "r²SCAN": 1.9e-15}, "its_range_among_the_hybrids_in_decades": 1.9, "in_HSE06": {"coupling_eV_per_u½Å": 0.015, "coupling_taken_at": "v_O(0)", "Sommerfeld_factor_at_300_K": 10.0, "coefficient_at_300_K_cm³_per_s": 6.1e-10, "cross_section_cm²": {"150 K": 2.7e-17, "450 K": 1.7e-16}, "its_activation_energy_near_300_K_eV": 0.05}}, "hole_capture": {"reaction": "v_O(0) + h⁺ → v_O(+1)", "centre": "neutral", "energy_released_eV": {"HSE06": 3.67, "DD-r²SCAN": 4.19, "HISS": 4.31, "r²SCAN": 2.94}, "barrier_on_the_curves_eV": {"DD-r²SCAN": "over 2.5", "HISS": "over 2.5"}, "Marcus's_barrier_eV": {"HSE06": 1.78, "DD-r²SCAN": 2.44, "HISS": 2.48, "r²SCAN": 1.07}, "emitted_light_eV": {"HSE06": 2.67, "DD-r²SCAN": 3.16, "HISS": 3.25, "r²SCAN": 2.0}, "its_width_at_0_K_eV": {"HSE06": 0.49, "DD-r²SCAN": 0.49, "HISS": 0.5, "r²SCAN": 0.47}, "absorbed_light_that_frees_the_carrier_eV": {"HSE06": 4.68, "DD-r²SCAN": 5.21, "HISS": 5.38, "r²SCAN": 3.88}, "doubts_on_the_cross_section": "In HSE06 the capture releases over three times its relaxation energy, where one vibration gives far too little, and other routes usually take over.", "direct_multiphonon_cross_section_at_300_K_cm²": {"HSE06": "under 1e-24", "DD-r²SCAN": "under 1e-24", "HISS": "under 1e-24", "r²SCAN": "under 1e-24"}, "in_HSE06": {"coupling_eV_per_u½Å": 0.0045, "coupling_taken_at": "v_O(+1)", "Sommerfeld_factor_at_300_K": 1.0}}, "agreement_between_methods": {"the_level_lies": {"in the gap's upper half": "HSE06, DD-r²SCAN, HISS and r²SCAN"}, "the_lower_barrier_on_the_curves_is": {"the electron's": "HSE06, DD-r²SCAN, HISS and r²SCAN"}, "the_electron's_capture_is": {"inverted": "HSE06, DD-r²SCAN, HISS and r²SCAN"}, "the_hole's_capture_is": {"inverted": "HSE06, DD-r²SCAN, HISS and r²SCAN"}, "range_of_λ_among_the_hybrids_as_percent_of_its_mean": 6}, "atoms_in_HSE06": {"orbital_that_takes_the_carrier": "By Löwdin's projections at x = 0.5 and one k-point, which can make like atoms differ, it has 24% on Hf2 (mostly d), 21% on Hf1 (mostly d), 17% on Hf4 (mostly d) and 14% on Hf3 (mostly d), and 2% on the half of the atoms that is furthest from the defect.", "bonds_and_near_distances_that_change_most_Å_from_+1_to_0": ["Hf4–Hf1 3.716 → 3.537", "Hf1–Hf3 4.175 → 4.019", "Hf2–Hf4 3.540 → 3.390", "Hf1–Hf2 3.56 → 3.41", "O1–Hf6 2.373 → 2.290", "O8–Hf1 2.063 → 2.141", "Hf2–O7 2.006 → 2.077", "O2–Hf5 2.123 → 2.060", "Hf3–O9 1.980 → 2.039", "O6–Hf4 2.208 → 2.260"], "shortest_distances_between_a_vacancy's_neighbours_Å": ["Hf–Hf 3.54 → 3.39 (3.41 in the perfect crystal)", "Hf–Hf 3.56 → 3.41 (3.44 in the perfect crystal)", "Hf–Hf 3.59 → 3.45 (3.44 in the perfect crystal)", "Hf–Hf 3.59 → 3.46 (3.46 in the perfect crystal)", "Hf–Hf 3.72 → 3.54 (3.56 in the perfect crystal)", "Hf–Hf 4.17 → 4.02 (4.02 in the perfect crystal)"], "columns": "atom | place at x = 0, in Å from the defect's middle | move to x = 1, in Å | moments at x = 0 and 1, in μB | Bader charges likewise", "nearest_atoms": ["Hf1 | 0.68 -1.52 1.48 | -0.04 0.05 -0.08 | 0.21 0.00 | 2.62 2.51", "Hf3 | 1.13 1.61 -1.24 | -0.05 -0.06 0.04 | 0.15 0.00 | 2.67 2.62", "Hf4 | -1.20 -1.08 -1.70 | 0.05 0.05 0.08 | 0.14 0.00 | 2.70 2.57", "O1 | -0.44 -2.37 -0.20 | -0.02 -0.09 -0.01 | 0.04 0.00 | -1.45 -1.43", "O2 | -2.23 0.46 -0.88 | -0.07 0.01 -0.03 | 0.04 0.00 | -1.40 -1.38", "O3 | 0.40 0.08 -2.51 | 0.02 -0.01 -0.04 | 0.02 0.00 | -1.43 -1.43", "O4 | -0.42 0.08 2.54 | -0.01 0.00 0.03 | 0.03 0.00 | -1.44 -1.43", "O5 | -0.48 2.61 -0.23 | -0.01 0.04 0.00 | 0.02 0.00 | -1.43 -1.42", "O6 | -0.06 -2.60 -2.83 | 0.01 0.00 0.00 | 0.00 0.00 | -1.41 -1.41", "O7 | -3.30 2.20 0.70 | 0.01 0.01 -0.02 | 0.01 0.00 | -1.35 -1.36", "O8 | 1.40 -2.15 3.31 | -0.02 0.03 -0.01 | 0.01 0.00 | -1.35 -1.36", "O9 | 2.28 3.07 -1.94 | -0.02 -0.01 0.02 | 0.01 0.00 | -1.34 -1.35", "Hf5 | -4.03 1.54 -1.20 | 0.00 0.01 0.01 | 0.01 0.00 | 2.78 2.77", "Hf6 | -1.60 -4.07 0.99 | 0.01 0.00 -0.01 | 0.00 0.00 | 2.77 2.77"]}, "curves_in_HSE06": {"columns": "x | Q in u½Å | the cell's energy in eV above its own minimum, of v_O(+1) | of v_O(0). Brackets mark a point that the curve leaves out, as one charge's electrons are changing their state there or before it, and a dash one that wasn't obtained.", "points": ["-1.95 | -5.71 | 2.578 | –", "-1.42 | -4.16 | 1.394 | (3.653)", "-0.92 | -2.71 | 0.596 | 2.498", "-0.44 | -1.30 | 0.138 | 1.459", "0.00 | 0.00 | 0.000 | 0.718", "0.25 | 0.73 | 0.045 | 0.409", "0.50 | 1.46 | 0.180 | 0.184", "0.75 | 2.20 | 0.405 | 0.046", "1.00 | 2.93 | 0.723 | 0.000", "1.43 | 4.20 | 1.495 | 0.145", "1.88 | 5.51 | 2.589 | 0.606", "2.33 | 6.83 | 3.995 | 1.406", "2.80 | 8.20 | 5.771 | 2.606"]}, "host_crystal": {"primitive_cell_Å": ["5.1136 0.0000 -0.0068", "0.0000 5.1816 0.0000", "-0.8647 0.0000 5.2237"], "supercell_matrix": [[-1, 2, -1], [1, 2, 1], [2, -1, -1]], "nearest_image_Å": 12.4, "means_over_directions_in_r²SCAN": {"optical_permittivity": 4.55, "static_permittivity": 17.6, "mean_longitudinal_optical_phonon_meV": 83}, "masses_of_one_band_and_valley_in_HSE06": {"electron": {"density_of_states": 1.6, "harmonic_mean": 1.3}, "hole": {"density_of_states": 3.1, "harmonic_mean": 2.7}}}, "notes_on_the_results": {"notes_with_values_in_HSE06_unless_they_name_another_method": ["This v_O(+1) lies 0.36 eV above the lowest that was found at that charge, which lies on site 2 of O's 2 kinds (3 Hf at a mean 2.08 Å in the crystal). The level between the two charges' lowest states, which needs a change of site, is at 4.03 eV from the valence band's edge."]}, "run_times": ["HSE06 relaxation and search for lower electronic states in our DFT code, 4 runs (143 atoms): 29 to 36 s each on one H200.", "HSE06 in our DFT code: both charges' relaxations, the points of both curves, and the searches for lower electronic states (143 atoms): 226 s on one H200.", "HSE06 relaxation of the perfect supercell, and band edges in the primitive cell, in our DFT code (144 atoms): 19 s on one H200.", "HSE06 electron–phonon couplings with the band edges in our DFT code (143 atoms): 152 s on one H200.", "DD-r²SCAN in our DFT code: both charges' relaxations, the points of both curves, and the searches for lower electronic states (143 atoms): 270 s on one H200.", "DD-r²SCAN relaxation of the perfect supercell, and band edges in the primitive cell, in our DFT code (144 atoms): 17 s on one H200.", "HISS in our DFT code: both charges' relaxations, the points of both curves, and the searches for lower electronic states (143 atoms): 353 s on one H200.", "HISS relaxation of the perfect supercell, and band edges in the primitive cell, in our DFT code (144 atoms): 49 s on one H200.", "r²SCAN in our DFT code: both charges' relaxations, the points of both curves, and the searches for lower electronic states (143 atoms): 833 s on 32 vCPUs (AMD EPYC).", "r²SCAN relaxation of the perfect supercell, and band edges in the primitive cell, in our DFT code (144 atoms): 20 s on 32 vCPUs (AMD EPYC)."]}